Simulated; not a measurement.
{"material": "amorphous La₀.₇Lu₀.₃O₁.₀₉N₀.₂₇ on GaN", "family": "amorphous insulators on GaN and silicon carbide", "design": {"channel": "GaN", "host": "La", "guest": "Lu", "share": 0.3, "nitrogen": 0.2}, "what": "one periodic stack of amorphous La₀.₇Lu₀.₃O₁.₀₉N₀.₂₇ and GaN(0001), with two interfaces", "formula": "Ga120La30Lu13H18N133O54", "method": "Quenched from the melt with the learned potential PET-MAD, and partly relaxed in r²SCAN with the channel's inner planes held. The barriers use this stack's line-up, HSE06 edges for the channel, and dielectric-dependent PBE0 edges for the vibrating glass. The channel is two mirrored halves, whose backs are capped with hydrogen and face each other across a gap.", "check_against_measurements": {"summary": "Barriers for holes were compared with 18 photoemission values from three groups, mostly of simple oxides on GaN. A change of insulator within one group's values was 0.63 eV off, against 1.03 eV for predicting no change, but among the metal oxides alone it was hardly better than predicting no change. Barriers for electrons failed the same check (1.6 eV off, no better than no change), and oxynitrides, the interface's own dipole and the other properties are unchecked.", "properties": {"barrier for holes": {"bar": "missed, with an error in a change of 0.63 eV, where 0.5 was allowed and predicting no change gives 1.03", "least_change_taken_as_resolved": "0.65 eV"}}, "failed": {"barrier for electrons": "an error in a change of 1.63 eV, against a bar of 0.50 and 1.60 for predicting no change"}}, "known_limit": "Against 12 measured cases on GaN and SiC, ten of this method's conduction edges were within about 0.8 eV, as often high as low. MgO's was about 3 eV too low, and that of an oxide of Al and Ti 1.5 eV too high. So a change in the barrier for electrons between insulators was no better than predicting none.", "caveats": ["By our own rule, a cell is partly crystallised if its cations' strongest Bragg peak is over half a perfect crystal's. Glassy ones have 0.15 to 0.4 of it, and some lie between.", "The hybrid's gaps of these glasses can miss those of real films by about 2 eV either way. Silica's is 9.9 eV against a measured 8.9 (Afanas'ev and Stesmans, 2000), and MgO's barriers on GaN are 2.3 eV for holes and 0.1 for electrons, against a measured 1.2 and 2.8 (Supardan and colleagues, 2019)."], "against_photoemission": "This very pair wasn't compared. In the check's La₂O₃ on GaN, the barrier for holes is 0.97 eV below one group's measured value. Nitrogen moves the valence edge, and this design may miss by another amount.", "quench_ps": 13.8, "partly_crystallised": false, "strongest_bragg_peak_of_the_cations": 0.291, "barriers_ev": {"electrons": 0.543, "holes": -0.2}, "r2scan_gap_at_one_k_point_ev": 1.269, "largest_force_left_ev_angstrom": 0.335, "structure_from_learned_potential": {"lattice_angstrom": [[9.567, 5.524, 0.0], [-9.567, 5.524, 0.0], [0.0, 0.0, 48.742]], "sites_fractional": [["Ga", 0.0128, 0.5038, 0.5752], ["Ga", 0.1575, 0.839, 0.5758], ["Ga", 0.0059, 0.0212, 0.5762], ["Ga", 0.1503, 0.309, 0.5745], ["Ga", 0.3383, 0.6597, 0.5771], ["Ga", 0.3426, 0.173, 0.5663], ["Ga", 0.4772, 0.4789, 0.5786], ["Ga", 0.6723, 0.8328, 0.5765], ["Ga", 0.4939, 0.9859, 0.5758], ["Ga", 0.6677, 0.3318, 0.5778], ["Ga", 0.823, 0.6605, 0.5764], ["Ga", 0.8284, 0.1704, 0.576], ["N", 0.174, 0.6776, 0.5635], ["N", 0.3317, 0.9979, 0.5628], ["N", 0.173, 0.1619, 0.5581], ["N", 0.3183, 0.4852, 0.5626], ["N", 0.5028, 0.8269, 0.5622], ["N", 0.5105, 0.3375, 0.5609], ["N", 0.6529, 0.6549, 0.5642], ["N", 0.8333, 0.0049, 0.5625], ["N", 0.6572, 0.1614, 0.5634], ["N", 0.8376, 0.4988, 0.5642], ["N", 0.9893, 0.8375, 0.5644], ["N", 0.9953, 0.331, 0.5616], ["Ga", 0.1684, 0.6681, 0.5229], ["Ga", 0.3333, 0.9975, 0.5215], ["Ga", 0.1656, 0.1663, 0.5195], ["Ga", 0.3319, 0.4983, 0.5228], ["Ga", 0.5006, 0.8319, 0.5225], ["Ga", 0.5043, 0.3371, 0.5211], ["Ga", 0.6641, 0.665, 0.5234], ["Ga", 0.8329, 0.0006, 0.5225], ["Ga", 0.6656, 0.1664, 0.5229], ["Ga", 0.834, 0.4996, 0.5232], ["Ga", 0.998, 0.8341, 0.5231], ["Ga", 0.9991, 0.333, 0.522], ["N", 0.0, 0.5, 0.5092], ["N", 0.1667, 0.8333, 0.5092], ["N", 0.0, 0.0, 0.5092], ["N", 0.1667, 0.3333, 0.5092], ["N", 0.3333, 0.6667, 0.5092], ["N", 0.3333, 0.1667, 0.5092], ["N", 0.5, 0.5, 0.5092], ["N", 0.6667, 0.8333, 0.5092], ["N", 0.5, 0.0, 0.5092], ["N", 0.6667, 0.3333, 0.5092], ["N", 0.8333, 0.6667, 0.5092], ["N", 0.8333, 0.1667, 0.5092], ["Ga", 0.0, 0.5, 0.4691], ["Ga", 0.1667, 0.8333, 0.4691], ["Ga", 0.0, 0.0, 0.4691], ["Ga", 0.1667, 0.3333, 0.4691], ["Ga", 0.3333, 0.6667, 0.4691], ["Ga", 0.3333, 0.1667, 0.4691], ["Ga", 0.5, 0.5, 0.4691], ["Ga", 0.6667, 0.8333, 0.4691], ["Ga", 0.5, 0.0, 0.4691], ["Ga", 0.6667, 0.3333, 0.4691], ["Ga", 0.8333, 0.6667, 0.4691], ["Ga", 0.8333, 0.1667, 0.4691], ["N", 0.1667, 0.6667, 0.4559], ["N", 0.3333, 1.0, 0.4559], ["N", 0.1667, 0.1667, 0.4559], ["N", 0.3333, 0.5, 0.4559], ["N", 0.5, 0.8333, 0.4559], ["N", 0.5, 0.3333, 0.4559], ["N", 0.6667, 0.6667, 0.4559], ["N", 0.8333, 1.0, 0.4559], ["N", 0.6667, 0.1667, 0.4559], ["N", 0.8333, 0.5, 0.4559], ["N", 0.0, 0.8333, 0.4559], ["N", 1.0, 0.3333, 0.4559], ["Ga", 0.1667, 0.6667, 0.4158], ["Ga", 0.3333, 1.0, 0.4158], ["Ga", 0.1667, 0.1667, 0.4158], ["Ga", 0.3333, 0.5, 0.4158], ["Ga", 0.5, 0.8333, 0.4158], ["Ga", 0.5, 0.3333, 0.4158], ["Ga", 0.6667, 0.6667, 0.4158], ["Ga", 0.8333, 1.0, 0.4158], ["Ga", 0.6667, 0.1667, 0.4158], ["Ga", 0.8333, 0.5, 0.4158], ["Ga", 0.0, 0.8333, 0.4158], ["Ga", 1.0, 0.3333, 0.4158], ["N", 0.0, 0.5, 0.4026], ["N", 0.1667, 0.8333, 0.4026], ["N", 0.0, 0.0, 0.4026], ["N", 0.1667, 0.3333, 0.4026], ["N", 0.3333, 0.6667, 0.4026], ["N", 0.3333, 0.1667, 0.4026], ["N", 0.5, 0.5, 0.4026], ["N", 0.6667, 0.8333, 0.4026], ["N", 0.5, 0.0, 0.4026], ["N", 0.6667, 0.3333, 0.4026], ["N", 0.8333, 0.6667, 0.4026], ["N", 0.8333, 0.1667, 0.4026], ["Ga", 0.0, 0.5, 0.3625], ["Ga", 0.1667, 0.8333, 0.3625], ["Ga", 0.0, 0.0, 0.3625], ["Ga", 0.1667, 0.3333, 0.3625], ["Ga", 0.3333, 0.6667, 0.3625], ["Ga", 0.3333, 0.1667, 0.3625], ["Ga", 0.5, 0.5, 0.3625], ["Ga", 0.6667, 0.8333, 0.3625], ["Ga", 0.5, 0.0, 0.3625], ["Ga", 0.6667, 0.3333, 0.3625], ["Ga", 0.8333, 0.6667, 0.3625], ["Ga", 0.8333, 0.1667, 0.3625], ["N", 0.1667, 0.6667, 0.3494], ["N", 0.3333, 1.0, 0.3494], ["N", 0.1667, 0.1667, 0.3494], ["N", 0.3333, 0.5, 0.3494], ["N", 0.5, 0.8333, 0.3494], ["N", 0.5, 0.3333, 0.3494], ["N", 0.6667, 0.6667, 0.3494], ["N", 0.8333, 1.0, 0.3494], ["N", 0.6667, 0.1667, 0.3494], ["N", 0.8333, 0.5, 0.3494], ["N", 0.0, 0.8333, 0.3494], ["N", 1.0, 0.3333, 0.3494], ["H", 0.3333, 1.0, 0.3284], ["H", 0.1667, 0.1667, 0.3284], ["H", 0.3333, 0.5, 0.3284], ["H", 0.5, 0.8333, 0.3284], ["H", 0.6667, 0.6667, 0.3284], ["H", 0.6667, 0.1667, 0.3284], ["H", 0.8333, 0.5, 0.3284], ["H", 0.0, 0.8333, 0.3284], ["H", 1.0, 0.3333, 0.3284], ["Ga", 0.0192, 0.4916, 0.0007], ["Ga", 0.1442, 0.826, 0.998], ["Ga", 0.0041, 0.0068, 0.9995], ["Ga", 0.1931, 0.3381, 0.0016], ["Ga", 0.3358, 0.6727, 0.009], ["Ga", 0.3369, 0.1879, 0.9986], ["Ga", 0.4903, 0.4829, 0.9982], ["Ga", 0.6666, 0.8304, 0.9993], ["Ga", 0.4991, 0.0102, 0.9979], ["Ga", 0.6755, 0.338, 0.9959], ["Ga", 0.8585, 0.6709, 0.9998], ["Ga", 0.8351, 0.1629, 0.0011], ["N", 0.1681, 0.6721, 0.0135], ["N", 0.324, 0.0015, 0.0085], ["N", 0.1673, 0.1646, 0.0153], ["N", 0.3433, 0.5111, 0.0155], ["N", 0.503, 0.8415, 0.0123], ["N", 0.5129, 0.3336, 0.014], ["N", 0.6702, 0.6578, 0.0089], ["N", 0.8313, 0.9947, 0.0131], ["N", 0.669, 0.1691, 0.0123], ["N", 0.8483, 0.498, 0.0117], ["N", 0.9986, 0.8426, 0.0161], ["N", 0.0117, 0.3249, 0.0138], ["Ga", 0.1641, 0.6675, 0.0544], ["Ga", 0.3311, 0.0006, 0.0515], ["Ga", 0.1661, 0.1651, 0.0542], ["Ga", 0.3343, 0.499, 0.0552], ["Ga", 0.5034, 0.8375, 0.0539], ["Ga", 0.5021, 0.3328, 0.0532], ["Ga", 0.6674, 0.6646, 0.0518], ["Ga", 0.8343, 0.9996, 0.0531], ["Ga", 0.667, 0.1682, 0.0525], ["Ga", 0.8337, 0.4985, 0.0524], ["Ga", 0.9998, 0.835, 0.0545], ["Ga", 0.0012, 0.3315, 0.0536], ["N", 0.0, 0.5, 0.0664], ["N", 0.1667, 0.8333, 0.0664], ["N", 0.0, 0.0, 0.0664], ["N", 0.1667, 0.3333, 0.0664], ["N", 0.3333, 0.6667, 0.0664], ["N", 0.3333, 0.1667, 0.0664], ["N", 0.5, 0.5, 0.0664], ["N", 0.6667, 0.8333, 0.0664], ["N", 0.5, 0.0, 0.0664], ["N", 0.6667, 0.3333, 0.0664], ["N", 0.8333, 0.6667, 0.0664], ["N", 0.8333, 0.1667, 0.0664], ["Ga", 0.0, 0.5, 0.1066], ["Ga", 0.1667, 0.8333, 0.1066], ["Ga", 0.0, 0.0, 0.1066], ["Ga", 0.1667, 0.3333, 0.1066], ["Ga", 0.3333, 0.6667, 0.1066], ["Ga", 0.3333, 0.1667, 0.1066], ["Ga", 0.5, 0.5, 0.1066], ["Ga", 0.6667, 0.8333, 0.1066], ["Ga", 0.5, 0.0, 0.1066], ["Ga", 0.6667, 0.3333, 0.1066], ["Ga", 0.8333, 0.6667, 0.1066], ["Ga", 0.8333, 0.1667, 0.1066], ["N", 0.1667, 0.6667, 0.1197], ["N", 0.3333, 1.0, 0.1197], ["N", 0.1667, 0.1667, 0.1197], ["N", 0.3333, 0.5, 0.1197], ["N", 0.5, 0.8333, 0.1197], ["N", 0.5, 0.3333, 0.1197], ["N", 0.6667, 0.6667, 0.1197], ["N", 0.8333, 1.0, 0.1197], ["N", 0.6667, 0.1667, 0.1197], ["N", 0.8333, 0.5, 0.1197], ["N", 0.0, 0.8333, 0.1197], ["N", 1.0, 0.3333, 0.1197], ["Ga", 0.1667, 0.6667, 0.1599], ["Ga", 0.3333, 1.0, 0.1599], ["Ga", 0.1667, 0.1667, 0.1599], ["Ga", 0.3333, 0.5, 0.1599], ["Ga", 0.5, 0.8333, 0.1599], ["Ga", 0.5, 0.3333, 0.1599], ["Ga", 0.6667, 0.6667, 0.1599], ["Ga", 0.8333, 1.0, 0.1599], ["Ga", 0.6667, 0.1667, 0.1599], ["Ga", 0.8333, 0.5, 0.1599], ["Ga", 0.0, 0.8333, 0.1599], ["Ga", 1.0, 0.3333, 0.1599], ["N", 0.0, 0.5, 0.173], ["N", 0.1667, 0.8333, 0.173], ["N", 0.0, 0.0, 0.173], ["N", 0.1667, 0.3333, 0.173], ["N", 0.3333, 0.6667, 0.173], ["N", 0.3333, 0.1667, 0.173], ["N", 0.5, 0.5, 0.173], ["N", 0.6667, 0.8333, 0.173], ["N", 0.5, 0.0, 0.173], ["N", 0.6667, 0.3333, 0.173], ["N", 0.8333, 0.6667, 0.173], ["N", 0.8333, 0.1667, 0.173], ["Ga", 0.0, 0.5, 0.2131], ["Ga", 0.1667, 0.8333, 0.2131], ["Ga", 0.0, 0.0, 0.2131], ["Ga", 0.1667, 0.3333, 0.2131], ["Ga", 0.3333, 0.6667, 0.2131], ["Ga", 0.3333, 0.1667, 0.2131], ["Ga", 0.5, 0.5, 0.2131], ["Ga", 0.6667, 0.8333, 0.2131], ["Ga", 0.5, 0.0, 0.2131], ["Ga", 0.6667, 0.3333, 0.2131], ["Ga", 0.8333, 0.6667, 0.2131], ["Ga", 0.8333, 0.1667, 0.2131], ["N", 0.1667, 0.6667, 0.2263], ["N", 0.3333, 1.0, 0.2263], ["N", 0.1667, 0.1667, 0.2263], ["N", 0.3333, 0.5, 0.2263], ["N", 0.5, 0.8333, 0.2263], ["N", 0.5, 0.3333, 0.2263], ["N", 0.6667, 0.6667, 0.2263], ["N", 0.8333, 1.0, 0.2263], ["N", 0.6667, 0.1667, 0.2263], ["N", 0.8333, 0.5, 0.2263], ["N", 0.0, 0.8333, 0.2263], ["N", 1.0, 0.3333, 0.2263], ["H", 0.3333, 1.0, 0.2472], ["H", 0.1667, 0.1667, 0.2472], ["H", 0.3333, 0.5, 0.2472], ["H", 0.5, 0.8333, 0.2472], ["H", 0.6667, 0.6667, 0.2472], ["H", 0.6667, 0.1667, 0.2472], ["H", 0.8333, 0.5, 0.2472], ["H", 0.0, 0.8333, 0.2472], ["H", 1.0, 0.3333, 0.2472], ["Lu", 0.5408, 0.7865, 0.6404], ["La", 0.5008, 0.2098, 0.7647], ["N", 0.86, 0.9948, 0.7141], ["N", 0.6837, 0.354, 0.9569], ["Lu", 0.6033, 0.5718, 0.7669], ["O", 0.271, 0.8319, 0.7244], ["La", 0.7682, 0.0336, 0.7558], ["O", 0.7106, 0.2585, 0.6751], ["O", 0.539, 0.0201, 0.7542], ["O", 0.4996, 0.0152, 0.9598], ["La", 0.5233, 0.6377, 0.878], ["O", 0.8393, 0.2629, 0.73], ["N", 0.4073, 0.3779, 0.6134], ["La", 0.3973, 0.7755, 0.7555], ["O", 0.0434, 0.4559, 0.837], ["Lu", 0.2197, 0.6898, 0.8817], ["O", 0.008, 0.5732, 0.7238], ["O", 0.6604, 0.5703, 0.7237], ["O", 0.9063, 0.043, 0.7927], ["La", 0.4058, 0.042, 0.6983], ["Lu", 0.878, 0.0615, 0.6339], ["O", 0.5074, 0.2583, 0.7195], ["La", 0.0862, 0.847, 0.7428], ["La", 0.9503, 0.7625, 0.6478], ["La", 0.1799, 0.2202, 0.7752], ["O", 0.1704, 0.998, 0.7062], ["O", 0.3473, 0.6288, 0.9073], ["La", 0.2363, 0.1872, 0.8638], ["O", 0.7223, 0.8625, 0.6136], ["N", 0.9998, 0.7399, 0.9666], ["O", 0.3598, 0.7838, 0.6672], ["O", 0.0254, 0.0344, 0.9613], ["Lu", 0.074, 0.1149, 0.6937], ["La", 0.8182, 0.7855, 0.9421], ["O", 0.2663, 0.2772, 0.6717], ["O", 0.4632, 0.9419, 0.6131], ["O", 0.2119, 0.3014, 0.8212], ["O", 0.1371, 0.7621, 0.8494], ["La", 0.8631, 0.3902, 0.8744], ["O", 0.0645, 0.3783, 0.7806], ["O", 0.2448, 0.0376, 0.7701], ["O", 0.7781, 0.54, 0.6673], ["N", 0.9998, 0.6081, 0.8973], ["O", 0.9789, 0.2458, 0.6659], ["La", 0.8404, 0.0081, 0.8852], ["La", 0.6765, 0.7726, 0.7038], ["O", 0.2921, 0.1723, 0.9103], ["La", 0.4584, 0.8105, 0.937], ["O", 0.6356, 0.602, 0.9176], ["La", 0.9437, 0.5508, 0.8039], ["La", 0.238, 0.4198, 0.6348], ["Lu", 0.6112, 0.49, 0.637], ["O", 0.4075, 0.1247, 0.8376], ["O", 0.0162, 0.9952, 0.6546], ["Lu", 0.0562, 0.4068, 0.7385], ["La", 0.2522, 0.1276, 0.6323], ["O", 0.6321, 0.9762, 0.9084], ["La", 0.5799, 0.4144, 0.8294], ["La", 0.8281, 0.8226, 0.8144], ["N", 0.6098, 0.7755, 0.7513], ["La", 0.2717, 0.5471, 0.8164], ["N", 0.0729, 0.1777, 0.6066], ["La", 0.5097, 0.3623, 0.9268], ["La", 0.9327, 0.5222, 0.9416], ["O", 0.8459, 0.1665, 0.9635], ["La", 0.3819, 0.4088, 0.7134], ["Lu", 0.9547, 0.7468, 0.8699], ["O", 0.7552, 0.8087, 0.8594], ["O", 0.0665, 0.5139, 0.612], ["Lu", 0.8046, 0.1445, 0.6916], ["N", 0.972, 0.896, 0.905], ["O", 0.5484, 0.6188, 0.6623], ["O", 0.8034, 0.1869, 0.614], ["O", 0.1469, 0.8638, 0.6146], ["N", 0.3382, 0.3396, 0.9725], ["O", 0.5895, 0.6101, 0.8106], ["La", 0.8854, 0.4121, 0.6417], ["O", 0.4128, 0.0963, 0.6549], ["O", 0.9775, 0.7636, 0.7873], ["Lu", 0.1967, 0.6676, 0.696], ["O", 0.9023, 0.2972, 0.9163], ["O", 0.2323, 0.7111, 0.7916], ["N", 0.6756, 0.9845, 0.6627], ["O", 0.6595, 0.3287, 0.6169], ["Lu", 0.6014, 0.1145, 0.6381], ["La", 0.9644, 0.2213, 0.8263], ["N", 0.8145, 0.5484, 0.8426], ["O", 0.6468, 0.8213, 0.9617], ["O", 0.0454, 0.946, 0.8387], ["O", 0.0845, 0.4717, 0.9653], ["O", 0.271, 0.5597, 0.7203], ["N", 0.3585, 0.6442, 0.6152], ["O", 0.6221, 0.247, 0.899], ["O", 0.69, 0.4271, 0.7829], ["O", 0.3266, 0.8859, 0.9027], ["O", 0.0732, 0.6471, 0.6602], ["La", 0.2157, 0.9141, 0.8155], ["O", 0.7961, 0.6314, 0.6142], ["Lu", 0.691, 0.172, 0.9371], ["La", 0.1727, 0.9572, 0.9297], ["La", 0.7583, 0.4332, 0.7101], ["N", 0.407, 0.381, 0.7622], ["O", 0.1409, 0.2669, 0.7285], ["O", 0.7541, 0.1389, 0.8539], ["Lu", 0.2475, 0.7478, 0.6297], ["La", 0.0567, 0.2634, 0.9425], ["La", 0.5197, 0.0515, 0.8728], ["O", 0.038, 0.2002, 0.8709], ["O", 0.3722, 0.6929, 0.8514], ["O", 0.448, 0.4106, 0.8678]]}, "structure_after_r2scan": {"lattice_angstrom": [[9.567, 5.524, 0.0], [-9.567, 5.524, 0.0], [0.0, 0.0, 48.742]], "sites_fractional": [["Ga", 0.0086, 0.5043, 0.5751], ["Ga", 0.1567, 0.8406, 0.5761], ["Ga", 0.004, 0.019, 0.576], ["Ga", 0.1459, 0.3046, 0.5755], ["Ga", 0.3349, 0.656, 0.5757], ["Ga", 0.3456, 0.1907, 0.5743], ["Ga", 0.4784, 0.4786, 0.5761], ["Ga", 0.6698, 0.8319, 0.5757], ["Ga", 0.487, 0.9822, 0.576], ["Ga", 0.6659, 0.3274, 0.577], ["Ga", 0.8192, 0.6572, 0.5759], ["Ga", 0.8248, 0.1667, 0.5764], ["N", 0.1717, 0.6774, 0.5633], ["N", 0.33, 0.0061, 0.5646], ["N", 0.1732, 0.1622, 0.5589], ["N", 0.3163, 0.4813, 0.5619], ["N", 0.5, 0.8257, 0.5619], ["N", 0.5135, 0.3384, 0.5599], ["N", 0.6519, 0.6556, 0.5635], ["N", 0.8314, 0.0036, 0.5623], ["N", 0.6545, 0.1569, 0.5632], ["N", 0.8351, 0.4969, 0.5637], ["N", 0.9863, 0.8344, 0.5643], ["N", 0.9931, 0.3303, 0.5624], ["Ga", 0.1682, 0.6687, 0.5229], ["Ga", 0.3332, 0.0017, 0.5232], ["Ga", 0.1677, 0.1665, 0.5206], ["Ga", 0.3311, 0.4972, 0.5224], ["Ga", 0.5005, 0.8325, 0.5224], ["Ga", 0.5022, 0.3343, 0.5212], ["Ga", 0.6638, 0.6648, 0.523], ["Ga", 0.8331, 0.0008, 0.5225], ["Ga", 0.6649, 0.1656, 0.523], ["Ga", 0.8332, 0.4989, 0.523], ["Ga", 0.9978, 0.8341, 0.5232], ["Ga", 0.9993, 0.3327, 0.5225], ["N", 0.0, 0.5, 0.5092], ["N", 0.1667, 0.8333, 0.5092], ["N", 0.0, 0.0, 0.5092], ["N", 0.1667, 0.3333, 0.5092], ["N", 0.3333, 0.6667, 0.5092], ["N", 0.3333, 0.1667, 0.5092], ["N", 0.5, 0.5, 0.5092], ["N", 0.6667, 0.8333, 0.5092], ["N", 0.5, 0.0, 0.5092], ["N", 0.6667, 0.3333, 0.5092], ["N", 0.8333, 0.6667, 0.5092], ["N", 0.8333, 0.1667, 0.5092], ["Ga", 0.0, 0.5, 0.4691], ["Ga", 0.1667, 0.8333, 0.4691], ["Ga", 0.0, 0.0, 0.4691], ["Ga", 0.1667, 0.3333, 0.4691], ["Ga", 0.3333, 0.6667, 0.4691], ["Ga", 0.3333, 0.1667, 0.4691], ["Ga", 0.5, 0.5, 0.4691], ["Ga", 0.6667, 0.8333, 0.4691], ["Ga", 0.5, 0.0, 0.4691], ["Ga", 0.6667, 0.3333, 0.4691], ["Ga", 0.8333, 0.6667, 0.4691], ["Ga", 0.8333, 0.1667, 0.4691], ["N", 0.1667, 0.6667, 0.4559], ["N", 0.3333, 1.0, 0.4559], ["N", 0.1667, 0.1667, 0.4559], ["N", 0.3333, 0.5, 0.4559], ["N", 0.5, 0.8333, 0.4559], ["N", 0.5, 0.3333, 0.4559], ["N", 0.6667, 0.6667, 0.4559], ["N", 0.8333, 1.0, 0.4559], ["N", 0.6667, 0.1667, 0.4559], ["N", 0.8333, 0.5, 0.4559], ["N", 0.0, 0.8333, 0.4559], ["N", 1.0, 0.3333, 0.4559], ["Ga", 0.1667, 0.6667, 0.4158], ["Ga", 0.3333, 1.0, 0.4158], ["Ga", 0.1667, 0.1667, 0.4158], ["Ga", 0.3333, 0.5, 0.4158], ["Ga", 0.5, 0.8333, 0.4158], ["Ga", 0.5, 0.3333, 0.4158], ["Ga", 0.6667, 0.6667, 0.4158], ["Ga", 0.8333, 1.0, 0.4158], ["Ga", 0.6667, 0.1667, 0.4158], ["Ga", 0.8333, 0.5, 0.4158], ["Ga", 0.0, 0.8333, 0.4158], ["Ga", 1.0, 0.3333, 0.4158], ["N", 0.0, 0.5, 0.4026], ["N", 0.1667, 0.8333, 0.4026], ["N", 0.0, 0.0, 0.4026], ["N", 0.1667, 0.3333, 0.4026], ["N", 0.3333, 0.6667, 0.4026], ["N", 0.3333, 0.1667, 0.4026], ["N", 0.5, 0.5, 0.4026], ["N", 0.6667, 0.8333, 0.4026], ["N", 0.5, 0.0, 0.4026], ["N", 0.6667, 0.3333, 0.4026], ["N", 0.8333, 0.6667, 0.4026], ["N", 0.8333, 0.1667, 0.4026], ["Ga", 0.0, 0.5, 0.3625], ["Ga", 0.1667, 0.8333, 0.3625], ["Ga", 0.0, 0.0, 0.3625], ["Ga", 0.1667, 0.3333, 0.3625], ["Ga", 0.3333, 0.6667, 0.3625], ["Ga", 0.3333, 0.1667, 0.3625], ["Ga", 0.5, 0.5, 0.3625], ["Ga", 0.6667, 0.8333, 0.3625], ["Ga", 0.5, 0.0, 0.3625], ["Ga", 0.6667, 0.3333, 0.3625], ["Ga", 0.8333, 0.6667, 0.3625], ["Ga", 0.8333, 0.1667, 0.3625], ["N", 0.1667, 0.6667, 0.3494], ["N", 0.3333, 1.0, 0.3494], ["N", 0.1667, 0.1667, 0.3494], ["N", 0.3333, 0.5, 0.3494], ["N", 0.5, 0.8333, 0.3494], ["N", 0.5, 0.3333, 0.3494], ["N", 0.6667, 0.6667, 0.3494], ["N", 0.8333, 1.0, 0.3494], ["N", 0.6667, 0.1667, 0.3494], ["N", 0.8333, 0.5, 0.3494], ["N", 0.0, 0.8333, 0.3494], ["N", 1.0, 0.3333, 0.3494], ["H", 0.3333, 1.0, 0.3284], ["H", 0.1667, 0.1667, 0.3284], ["H", 0.3333, 0.5, 0.3284], ["H", 0.5, 0.8333, 0.3284], ["H", 0.6667, 0.6667, 0.3284], ["H", 0.6667, 0.1667, 0.3284], ["H", 0.8333, 0.5, 0.3284], ["H", 0.0, 0.8333, 0.3284], ["H", 1.0, 0.3333, 0.3284], ["Ga", 0.0188, 0.4923, 0.0006], ["Ga", 0.1443, 0.8279, 0.9979], ["Ga", 0.0038, 0.0088, 0.9997], ["Ga", 0.1923, 0.3387, 0.0008], ["Ga", 0.3358, 0.6735, 0.0089], ["Ga", 0.336, 0.189, 0.9987], ["Ga", 0.4896, 0.4837, 0.9981], ["Ga", 0.6672, 0.8327, 0.999], ["Ga", 0.5003, 0.0141, 0.9991], ["Ga", 0.6746, 0.3431, 0.9954], ["Ga", 0.8603, 0.6736, 0.9996], ["Ga", 0.8339, 0.1647, 0.0004], ["N", 0.1682, 0.6731, 0.0134], ["N", 0.3236, 0.0028, 0.0094], ["N", 0.1675, 0.1667, 0.0155], ["N", 0.3425, 0.5117, 0.0153], ["N", 0.5033, 0.843, 0.0125], ["N", 0.5115, 0.335, 0.0141], ["N", 0.6706, 0.6596, 0.0089], ["N", 0.8309, 0.9972, 0.013], ["N", 0.6706, 0.1739, 0.0125], ["N", 0.8493, 0.5003, 0.0118], ["N", 0.9992, 0.8451, 0.0162], ["N", 0.011, 0.3254, 0.0136], ["Ga", 0.164, 0.6677, 0.0541], ["Ga", 0.3305, 0.0008, 0.0514], ["Ga", 0.1663, 0.1655, 0.0541], ["Ga", 0.3342, 0.4989, 0.0549], ["Ga", 0.5035, 0.8377, 0.0538], ["Ga", 0.5021, 0.3329, 0.0531], ["Ga", 0.6674, 0.6645, 0.0514], ["Ga", 0.8342, 1.0, 0.0528], ["Ga", 0.6675, 0.1691, 0.0524], ["Ga", 0.8338, 0.4986, 0.0522], ["Ga", 0.9997, 0.8353, 0.0545], ["Ga", 0.0012, 0.3313, 0.0532], ["N", 0.0, 0.5, 0.0664], ["N", 0.1667, 0.8333, 0.0664], ["N", 0.0, 0.0, 0.0664], ["N", 0.1667, 0.3333, 0.0664], ["N", 0.3333, 0.6667, 0.0664], ["N", 0.3333, 0.1667, 0.0664], ["N", 0.5, 0.5, 0.0664], ["N", 0.6667, 0.8333, 0.0664], ["N", 0.5, 0.0, 0.0664], ["N", 0.6667, 0.3333, 0.0664], ["N", 0.8333, 0.6667, 0.0664], ["N", 0.8333, 0.1667, 0.0664], ["Ga", 0.0, 0.5, 0.1066], ["Ga", 0.1667, 0.8333, 0.1066], ["Ga", 0.0, 0.0, 0.1066], ["Ga", 0.1667, 0.3333, 0.1066], ["Ga", 0.3333, 0.6667, 0.1066], ["Ga", 0.3333, 0.1667, 0.1066], ["Ga", 0.5, 0.5, 0.1066], ["Ga", 0.6667, 0.8333, 0.1066], ["Ga", 0.5, 0.0, 0.1066], ["Ga", 0.6667, 0.3333, 0.1066], ["Ga", 0.8333, 0.6667, 0.1066], ["Ga", 0.8333, 0.1667, 0.1066], ["N", 0.1667, 0.6667, 0.1197], ["N", 0.3333, 1.0, 0.1197], ["N", 0.1667, 0.1667, 0.1197], ["N", 0.3333, 0.5, 0.1197], ["N", 0.5, 0.8333, 0.1197], ["N", 0.5, 0.3333, 0.1197], ["N", 0.6667, 0.6667, 0.1197], ["N", 0.8333, 1.0, 0.1197], ["N", 0.6667, 0.1667, 0.1197], ["N", 0.8333, 0.5, 0.1197], ["N", 0.0, 0.8333, 0.1197], ["N", 1.0, 0.3333, 0.1197], ["Ga", 0.1667, 0.6667, 0.1599], ["Ga", 0.3333, 1.0, 0.1599], ["Ga", 0.1667, 0.1667, 0.1599], ["Ga", 0.3333, 0.5, 0.1599], ["Ga", 0.5, 0.8333, 0.1599], ["Ga", 0.5, 0.3333, 0.1599], ["Ga", 0.6667, 0.6667, 0.1599], ["Ga", 0.8333, 1.0, 0.1599], ["Ga", 0.6667, 0.1667, 0.1599], ["Ga", 0.8333, 0.5, 0.1599], ["Ga", 0.0, 0.8333, 0.1599], ["Ga", 1.0, 0.3333, 0.1599], ["N", 0.0, 0.5, 0.173], ["N", 0.1667, 0.8333, 0.173], ["N", 0.0, 0.0, 0.173], ["N", 0.1667, 0.3333, 0.173], ["N", 0.3333, 0.6667, 0.173], ["N", 0.3333, 0.1667, 0.173], ["N", 0.5, 0.5, 0.173], ["N", 0.6667, 0.8333, 0.173], ["N", 0.5, 0.0, 0.173], ["N", 0.6667, 0.3333, 0.173], ["N", 0.8333, 0.6667, 0.173], ["N", 0.8333, 0.1667, 0.173], ["Ga", 0.0, 0.5, 0.2131], ["Ga", 0.1667, 0.8333, 0.2131], ["Ga", 0.0, 0.0, 0.2131], ["Ga", 0.1667, 0.3333, 0.2131], ["Ga", 0.3333, 0.6667, 0.2131], ["Ga", 0.3333, 0.1667, 0.2131], ["Ga", 0.5, 0.5, 0.2131], ["Ga", 0.6667, 0.8333, 0.2131], ["Ga", 0.5, 0.0, 0.2131], ["Ga", 0.6667, 0.3333, 0.2131], ["Ga", 0.8333, 0.6667, 0.2131], ["Ga", 0.8333, 0.1667, 0.2131], ["N", 0.1667, 0.6667, 0.2263], ["N", 0.3333, 1.0, 0.2263], ["N", 0.1667, 0.1667, 0.2263], ["N", 0.3333, 0.5, 0.2263], ["N", 0.5, 0.8333, 0.2263], ["N", 0.5, 0.3333, 0.2263], ["N", 0.6667, 0.6667, 0.2263], ["N", 0.8333, 1.0, 0.2263], ["N", 0.6667, 0.1667, 0.2263], ["N", 0.8333, 0.5, 0.2263], ["N", 0.0, 0.8333, 0.2263], ["N", 1.0, 0.3333, 0.2263], ["H", 0.3333, 1.0, 0.2472], ["H", 0.1667, 0.1667, 0.2472], ["H", 0.3333, 0.5, 0.2472], ["H", 0.5, 0.8333, 0.2472], ["H", 0.6667, 0.6667, 0.2472], ["H", 0.6667, 0.1667, 0.2472], ["H", 0.8333, 0.5, 0.2472], ["H", 0.0, 0.8333, 0.2472], ["H", 1.0, 0.3333, 0.2472], ["Lu", 0.5261, 0.767, 0.639], ["La", 0.4716, 0.1945, 0.7694], ["N", 0.8281, 0.9787, 0.7148], ["N", 0.6803, 0.3703, 0.9566], ["Lu", 0.5746, 0.5575, 0.7685], ["O", 0.2684, 0.8255, 0.7228], ["La", 0.7425, 0.025, 0.7565], ["O", 0.6795, 0.2406, 0.6754], ["O", 0.5159, 0.0082, 0.76], ["O", 0.5026, 0.0281, 0.9617], ["La", 0.4934, 0.6365, 0.8756], ["O", 0.8122, 0.2524, 0.7297], ["N", 0.3895, 0.335, 0.6087], ["La", 0.3731, 0.7667, 0.7581], ["O", 0.0019, 0.4449, 0.8354], ["Lu", 0.2096, 0.7043, 0.8854], ["O", 0.9896, 0.5676, 0.7261], ["O", 0.635, 0.5579, 0.7249], ["O", 0.8768, 0.0322, 0.7931], ["La", 0.3778, 0.0444, 0.7002], ["Lu", 0.8626, 0.0482, 0.6343], ["O", 0.4887, 0.2513, 0.723], ["La", 0.0641, 0.8165, 0.7443], ["La", 0.9302, 0.743, 0.6471], ["La", 0.1459, 0.197, 0.7766], ["O", 0.1387, 0.9779, 0.7093], ["O", 0.3398, 0.641, 0.9082], ["La", 0.205, 0.1802, 0.8632], ["O", 0.7132, 0.8533, 0.613], ["N", 0.0016, 0.7439, 0.9668], ["O", 0.3386, 0.725, 0.6659], ["O", 0.0276, 0.0451, 0.9623], ["Lu", 0.0449, 0.0941, 0.6959], ["La", 0.7869, 0.7538, 0.9411], ["O", 0.2486, 0.2487, 0.6747], ["O", 0.449, 0.9226, 0.6129], ["O", 0.1707, 0.2865, 0.8218], ["O", 0.1764, 0.8507, 0.8622], ["La", 0.8436, 0.3954, 0.8741], ["O", 0.0261, 0.3617, 0.7809], ["O", 0.2221, 0.0244, 0.7725], ["O", 0.7585, 0.523, 0.6666], ["N", 0.987, 0.611, 0.8967], ["O", 0.954, 0.2317, 0.6669], ["La", 0.8114, 0.0053, 0.8877], ["La", 0.6474, 0.7605, 0.7056], ["O", 0.2517, 0.1806, 0.9112], ["La", 0.4483, 0.819, 0.9388], ["O", 0.6059, 0.5971, 0.9151], ["La", 0.9049, 0.535, 0.8006], ["La", 0.2584, 0.4222, 0.6369], ["Lu", 0.5994, 0.4625, 0.6353], ["O", 0.3909, 0.1345, 0.8335], ["O", 0.9914, 0.9743, 0.6563], ["Lu", 0.0297, 0.392, 0.7391], ["La", 0.2215, 0.1008, 0.6346], ["O", 0.6117, 0.9879, 0.9091], ["La", 0.5588, 0.41, 0.832], ["La", 0.7942, 0.806, 0.8153], ["N", 0.5819, 0.765, 0.7518], ["La", 0.2293, 0.528, 0.8168], ["N", 0.0605, 0.1649, 0.6073], ["La", 0.483, 0.3612, 0.9254], ["La", 0.9335, 0.5265, 0.9414], ["O", 0.837, 0.1697, 0.9628], ["La", 0.3546, 0.3932, 0.7162], ["Lu", 0.9511, 0.7602, 0.8711], ["O", 0.7078, 0.8279, 0.8577], ["O", 0.0475, 0.5198, 0.6125], ["Lu", 0.7767, 0.1281, 0.6917], ["N", 0.9366, 0.8859, 0.9059], ["O", 0.5037, 0.5713, 0.6562], ["O", 0.7919, 0.1749, 0.6142], ["O", 0.1328, 0.8503, 0.615], ["N", 0.337, 0.3407, 0.9724], ["O", 0.5517, 0.5953, 0.8122], ["La", 0.8764, 0.3926, 0.6427], ["O", 0.3832, 0.0594, 0.6553], ["O", 0.9329, 0.7446, 0.7846], ["Lu", 0.1832, 0.6533, 0.6965], ["O", 0.8886, 0.3022, 0.9157], ["O", 0.1891, 0.7019, 0.7921], ["N", 0.6545, 0.9668, 0.6621], ["O", 0.6516, 0.3126, 0.6161], ["Lu", 0.5805, 0.0953, 0.6385], ["La", 0.921, 0.2053, 0.8267], ["N", 0.804, 0.5695, 0.8414], ["O", 0.6439, 0.8209, 0.9616], ["O", 0.0121, 0.9283, 0.837], ["O", 0.083, 0.4726, 0.9652], ["O", 0.2462, 0.5419, 0.7226], ["N", 0.3451, 0.6264, 0.6131], ["O", 0.5947, 0.2502, 0.8991], ["O", 0.6604, 0.4175, 0.7844], ["O", 0.3143, 0.8899, 0.911], ["O", 0.0571, 0.6384, 0.6616], ["La", 0.1927, 0.9053, 0.8169], ["O", 0.7764, 0.6159, 0.6131], ["Lu", 0.6797, 0.1819, 0.937], ["La", 0.1477, 0.9608, 0.9305], ["La", 0.7318, 0.4188, 0.7109], ["N", 0.3764, 0.368, 0.7641], ["O", 0.1099, 0.2477, 0.73], ["O", 0.7169, 0.1507, 0.8537], ["Lu", 0.2292, 0.727, 0.6294], ["La", 0.0476, 0.2605, 0.9408], ["La", 0.4893, 0.0535, 0.8735], ["O", 0.0052, 0.1903, 0.8704], ["O", 0.325, 0.6769, 0.8514], ["O", 0.4173, 0.4016, 0.8685]]}, "definitions": "The barrier for holes is the channel's valence edge less the insulator's, and that for electrons is the insulator's conduction edge less the channel's. By our own rule, the glass's valence edge passes over one filled level for every 20 anions, which in oxides usually puts it 0.2 to 0.7 eV under the highest, and with nitrogen can put it further. Its conduction edge passes over up to as many empty levels that are spread over fewer than ten atoms.", "run_times": ["r²SCAN and HSE06 on the channel's crystal (4 atoms): 11 s on 16 vCPUs (Intel Xeon).", "melt, quench and vibrations of the glass with PET-MAD, 6 runs (95 atoms): 1,279 to 1,989 s each on 4 vCPUs (AMD EPYC).", "r²SCAN relaxation of the glass in the DFT code, 6 runs (95 atoms): 435 to 1,860 s each on 16 vCPUs (Intel Xeon).", "levels of the glass in the DFT code, once with HSE06 and twice with dielectric-dependent PBE0, 6 runs (95 atoms): 845 to 1,136 s each on 16 vCPUs (Intel Xeon).", "melt and quench of the insulator on the channel with PET-MAD, 10 runs (278 atoms): 510 to 1,710 s each on 16 vCPUs (AMD EPYC, Intel Xeon).", "r²SCAN relaxation of the stack in the DFT code, 10 runs (368 atoms): 792 to 2,317 s each on 16 vCPUs (Intel Xeon)."]}